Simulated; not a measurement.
{"formula": "CaGa2TeO6", "space_group": "C2/c", "property": "Seebeck coefficient against doping and temperature", "of": {"carriers": "holes"}, "method": {"name": "Boltzmann equation at a constant relaxation time, on HSE06's bands with spin–orbit coupling, as our own script fitted them to its levels and r²SCAN's", "program": "The DFT code and BoltzTraP2 26.3.1", "known_error": "In our only tests with gaps over 1 eV in r²SCAN, on three oxides and TiCoSb, whose gaps reach 2.2 eV, it fell short of all 14 measured coefficients, typically by a third."}, "notes": ["BoltzTraP2 interpolated the bands from 220 k-points that symmetry leaves distinct, and misses further points near the edges by about 1 meV.", "Each mass is that of one parabolic band with as many holes and the same conductivity or Seebeck coefficient.", "The values without an axis are for grains of all orientations side by side. In so low a symmetry the axes are the conductivity's principal ones, which are found anew at each doping and temperature.", "While one sign of carrier conducts, the coefficient depends on how the relaxation time changes with energy, and not on its length. The second set of values has scattering in proportion to the density of states, which in doped crystals missed measurements by more, nearly always falling short, and sometimes had the wrong sign.", "Doping only moves the Fermi level in the static crystal's bands, which is crude at 10²¹ per cm³. Phonon drag and polarons are left out, and whether the crystal can be so doped or so heated isn't calculated.", "The remaining notes are on the crystal's structure and ground state.", "The gap in r²SCAN is typically 20 to 30% too narrow, by our tests."], "caution": "Some of these results are doubtful; see the notes after them.", "structure": {"cell": {"a": 10.372, "b": 9.229, "c": 5.845, "beta": 105.66}, "sites": [["Ca", "4e", 0, 0.0985, 0.25], ["Ga", "8f", 0.208, 0.4092, 0.2448], ["Te", "4e", 0, 0.7189, 0.25], ["O", "8f", 0.1032, 0.1244, 0.6601], ["O", "8f", 0.1189, 0.2503, 0.09], ["O", "8f", 0.1766, 0.4393, 0.5343]], "relaxed_in": "r²SCAN", "starting_structure": "a calculated one from the Alexandria database"}, "values": {"net_doping_per_cm3": [1e+18, 1e+19, 1e+20, 1e+21], "seebeck_coefficient_microvolt_per_K": {"300 K": [745, 547, 349, 159], "600 K": [804, 605, 407, 208], "900 K": [823, 625, 426, 225]}, "seebeck_coefficient_with_scattering_by_density_of_states_microvolt_per_K": {"300 K": [701, 503, 306, 124], "600 K": [789, 591, 393, 203], "900 K": [846, 647, 449, 256]}, "seebeck_coefficient_by_axis_microvolt_per_K": {"best conducting": {"300 K": [735, 537, 340, 151], "600 K": [797, 599, 400, 202], "900 K": [819, 620, 422, 221]}, "second": {"300 K": [773, 575, 376, 181], "600 K": [818, 620, 421, 220], "900 K": [830, 632, 433, 231]}, "third": {"300 K": [744, 546, 348, 155], "600 K": [803, 604, 406, 208], "900 K": [827, 629, 430, 231]}}, "conductivity_over_relaxation_time_1e18_per_ohm_m_s": {"300 K": [0.0075, 0.075, 0.74, 6.8], "600 K": [0.0056, 0.056, 0.56, 5.2], "900 K": [0.0045, 0.044, 0.44, 4.2]}, "conductivity_over_relaxation_time_by_axis_1e18_per_ohm_m_s": {"best conducting": {"300 K": [0.014, 0.14, 1.4, 13], "600 K": [0.01, 0.1, 1.0, 9.3], "900 K": [0.0079, 0.079, 0.78, 7.3]}, "second": {"300 K": [0.0052, 0.052, 0.53, 5.3], "600 K": [0.0047, 0.047, 0.46, 4.5], "900 K": [0.0039, 0.039, 0.39, 3.7]}, "third": {"300 K": [0.0027, 0.027, 0.27, 2.5], "600 K": [0.002, 0.02, 0.2, 1.8], "900 K": [0.0016, 0.016, 0.16, 1.5]}}, "fermi_level_below_the_valence_band_top_eV": {"300 K": [-0.17, -0.11, -0.05, 0.03], "600 K": [-0.39, -0.27, -0.15, -0.02], "900 K": [-0.62, -0.44, -0.26, -0.07]}, "conductivity_mass_in_electron_masses": {"300 K": [3.8, 3.8, 3.8, 4.1], "600 K": [5.0, 5.0, 5.1, 5.4], "900 K": [6.3, 6.3, 6.4, 6.7]}, "seebeck_mass_in_electron_masses": {"300 K": [7.0, 7.0, 7.0, 6.7], "600 K": [5.5, 5.5, 5.5, 5.2], "900 K": [4.3, 4.3, 4.3, 4.0]}, "highest_power_factor_over_relaxation_time_1e10_W_per_m_K2_s": {"300 K": 17, "600 K": 23, "900 K": 21}, "doping_at_that_power_factor_per_cm3": {"300 K": 9e+20, "600 K": 1e+21, "900 K": 1e+21}, "seebeck_coefficient_at_that_power_factor_microvolt_per_K": {"300 K": 171, "600 K": 208, "900 K": 225}, "gap_of_these_bands_eV": 4.33}, "ground_state": {"method": "r²SCAN", "program": "dft", "energy_above_hull_meV_per_atom": 84, "magnetic_order": "none"}, "notes_on_the_results": {"notes": ["The bands are r²SCAN's, corrected by a fit to HSE06's own levels at 36 k-points. Near the edges the fit misses a point that is left out of it by about 2 meV, on average.", "The bands have a gap of 4.33 eV, against a gap of 3.46 eV in r²SCAN with spin–orbit coupling.", "Within 0.3 eV of their top, the valence bands have maxima at a point near k = (0.57, 0.13, 0.21) (2 valleys) and at the zone-boundary point k = (1, 0, 0) (one valley, 0.03 eV lower). Here k is in the reciprocal axes of the conventional cell. Valleys with a barrier of under 15 meV between them count as one.", "The highest power factor is sought among the dopings of 10¹⁷ to 10²¹ per cm³ that give the coefficient the carriers' own sign, and leave the Fermi level within 0.5 eV of the gap. At 600 and 900 K it is still rising at one of those limits."]}, "run_times": {"this_property": ["r²SCAN+SOC single point with band energies, 6 runs (20 atoms, 40 k-points): from 18 s (bands at 6 k-points) to 90 s (bands at 89 k-points) on 16 vCPUs (Intel Xeon), summing to 4.6 min.", "Gaussian-process model of a hybrid's correction to the bands, 3 runs: 1 s each on 4 vCPUs (AMD EPYC), summing to 3 s.", "HSE06+SOC single point with band energies, 2 runs (20 atoms, 12 k-points, light settings): 3.4 min (bands at 12 k-points) and 4.0 min (bands at 18 k-points) on 16 vCPUs (Intel Xeon).", "BoltzTraP2, band interpolation and Boltzmann transport (20 atoms, 10 bands, 220 irreducible k-points): 4 s on 4 vCPUs (AMD EPYC).", "BoltzTraP2, band interpolation and search for valleys (20 atoms, 10 bands, 220 irreducible k-points): 3 s on 4 vCPUs (AMD EPYC).", "Together these used 3.2 vCPU-hours."]}}